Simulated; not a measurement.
{"step": "Hf(NH)F2* → Hf(HF)NF*", "face": "HfN(100)", "about": "Part of a network of reactions for the thermal atomic layer deposition of HfN on itself. The slab was cut from the crystal at rev-vdW-DF2's lattice (a = 4.529 Å), and is 6.9 Å thick, with its lowest 50% of atoms held and Hf and N outermost. In rev-vdW-DF2 it had the lowest surface energy of 6 endings with the film's own formula, of 6 low-index faces that aren't polar, each in its smallest cell. In rev-vdW-DF2's tests of this slab with Cl, CO and an adatom, a finer k-mesh than the energies' moved an energy of adsorption by up to 0.02 eV (1.1%), a wider cell (where the site was the same) by 0.01 eV (0.6%), and more held layers by 0.07 eV (3.0%), where the percentages are of those energies' mean size. Its low work function can bring the program's warning of density in the vacuum, but 7.5 Å more vacuum moved the energies of NH₃, NH₂ and Br by at most 0.001 eV (0.1% of their binding). Vibrations are taken on a rigid slab, so by the reduced mass the stretch of a bond to one of its N, other than H's, can be a quarter or more too low.", "method": "Plane-wave PAW DFT in our DFT code. rev-vdW-DF2 made the structures and vibrations, from starts that learned potentials proposed, and r²SCAN+rVV10, optB88-vdW and RPBE are single points on those structures. optB88-vdW is close kin to rev-vdW-DF2, so their agreement shows little, and RPBE has no dispersion, so it binds large fragments too weakly. A star marks what is adsorbed. Each fragment is alone in its cell on a clean face, where a film that grows is crowded and rough. Energies are electronic, with no zero-point energy unless they say so. The slab is Hf40N40, with its lowest 40 atoms held, in a cell of 1.03 nm² by 25 Å, with a dipole correction. Its k-mesh is 2×2 shifted for structures and 3×3 for energies, which are extrapolated from a Gaussian smearing of 0.2 eV. Each energy had a search for lower electronic states. rev-vdW-DF2's also tested for a magnet, and the other methods have spin only where it found one. Wavenumbers are with the slab held still, so by the reduced mass the stretch of a bond to one of its atoms is too low, by up to about half where that atom is much the lighter. Reactants and products are each at their lowest found, and apart, from runs that aren't among those timed here. Atoms count as bonded within 1.22 times the sum of their covalent radii plus 0.1 Å, and hollows of different stacking aren't told apart.", "search": "The learned potential PET-MAD began 36 scans and 80 guesses with the bonds half made, and refined the lowest. DFT tried 1 of the lowest paths, and a lower one may exist. Moves between sites and conformers are taken to be faster than the step. One calculator jumped between all these structures, which is the likely cause of any warning on its trajectory's energy.", "known_errors": ["Against 15 barriers of small molecules on Ru, Rh, Ir and NiAl, derived from measurements (three are those of functionals that match molecular beams, one of them RPBE), the mean absolute error was 0.41 eV (46% of the mean size) in rev-vdW-DF2, 0.50 (55%) in r²SCAN+rVV10, 0.35 (39%) in optB88-vdW and 0.16 (18%) in RPBE. On average rev-vdW-DF2 put the 7 from the gas 0.56 eV (77%) too low, the 5 splittings on the surface 0.29 eV (31%) too low and the 3 recombinations 0.28 eV (22%) too high. In rev-vdW-DF2, 29 differences between them of over 0.2 eV (0.87 on average) were 58% off, and 86% had the right sign. So rev-vdW-DF2 missed our pass mark (0.2 eV and 25%, with differences under 50% off and 85% right in sign). RPBE met it. Trends between faces are barely tested. No measured case had a halogen, a precursor or a large ligand, or was on Mo or a silicide.", "In all 26 whole reactions that were checked against tabulated enthalpies (of metal halides, carbonyls and RuO₄), all four methods put the way from the gaseous precursor to the film too far uphill, by a mean 1.6 to 1.9 eV a molecule (47% to 57% of the mean size). Their spread doesn't show this error, and how it's shared among the steps is unknown.", "A random 162 steps were searched again on PET-MAD alone, about three times as hard and from another seed. In rev-vdW-DF2 its top was over 0.1 eV lower (about 14% of a typical barrier) in 24, and that much higher in 11. Only 10 of the lower ones were converged saddles that lead to the products, and those were at most 0.5 eV lower.", "As a test of the program alone, VASP made r²SCAN+rVV10 single points on the same structures for 1099 steps of smaller fragments without spin. Its barriers differed from our DFT code's by a mean 0.004 eV (0.6% of their mean size), and by at most 0.03."], "outcome": "On the lowest proposed path DFT found no saddle, and its products relaxed straight back to the reactants. The path may rise further, so the barrier is a lower bound for it. The top is no stationary point: DFT relaxed it with its reacting coordinates held where PET-MAD's path was highest, and with springs on any other bond within the adsorbate that was about to part.", "reaction_energy_eV": {"rev-vdW-DF2": 2.64, "r²SCAN+rVV10": 2.67, "optB88-vdW": 2.65, "RPBE": 2.67, "range": "0.03 eV, 1% of their mean size (0.03 eV without RPBE)", "signs": "agree"}, "in_rev-vdW-DF2": {"apart": {"Hf(NH)F2*": "Hf to 4 Hf and 1 N; F to 1 Hf; N to 1 Hf", "Hf(HF)NF*": "Hf to 4 Hf and 1 N; F to 1 Hf; N to 1 Hf"}, "along_the_path": {"before": {"eV_against_the_top_on_the_structures_mesh": -2.53, "parting_N4–H5_Å": 1.02, "forming_F3–H5_Å": 3.14, "bonded": "Hf to 4 Hf and 1 N; F to 1 Hf; N to 1 Hf"}, "top": {"eV_against_the_top_on_the_structures_mesh": 0.0, "parting_N4–H5_Å": 2.66, "forming_F3–H5_Å": 0.94, "bonded": "Hf to 4 Hf and 1 N; F to 1 Hf; N to 1 Hf"}}, "at_the_top": {"bonds_to_the_slab_Å": {"Hf1–N(s)": [2.12], "Hf1–Hf(s)": [3.0, 3.2, 3.2, 3.2], "F2–Hf(s)": [2.13], "N4–Hf(s)": [1.96]}, "own_bonds_Å": {"Hf1–F2": 2.2, "Hf1–F3": 2.39, "Hf1–N4": 1.94, "F3–H5": 0.94}, "bader_charge_e": -0.91, "bader_charges_e": {"Hf1": 1.43, "F2": -0.8, "F3": -0.75, "N4": -1.51, "H5": 0.72}, "work_function_eV": {"clean": 2.87, "with_it": 3.18}, "d_band_centre_of_the_bonded_atoms_when_clean_eV": 1.44, "largest_move_of_a_slab_atom_Å": 0.39, "wavenumbers_cm-1": "318i 272i 46 77 98 130 142 184 200 250 303 365 642 718 3838", "structure_Å": "Hf1 0.00 0.00 2.12; F2 1.97 -0.99 2.09; F3 -0.01 0.01 4.51; N4 -1.73 0.87 2.15; H5 -0.84 0.43 4.62; Hf(s) -1.05 -2.10 -0.05; Hf(s) 1.06 2.09 -0.05; Hf(s) -2.09 1.05 0.24; Hf(s) 2.12 -1.07 -0.03; N(s) 0.03 -0.02 -0.01"}}, "run_times": ["a search for a fragment's poses with the learned potential PET-MAD (85 atoms): 394 s on 16 vCPUs (AMD EPYC).", "a search for a step's saddles with the learned potential PET-MAD (85 atoms): 794 s on 16 vCPUs (Intel Xeon).", "rev-vdW-DF2 search for a saddle and its ends in our DFT code, with the learned potential PET-MAD choosing the steps (85 atoms): 1,758 s on 16 vCPUs (Intel Xeon).", "rev-vdW-DF2 relaxation of a slab in our DFT code (80 atoms): 41 s on 16 vCPUs (AMD EPYC).", "rev-vdW-DF2 single point on a slab in our DFT code, with a search for lower electronic states, 3 runs (80 to 85 atoms): 50 to 927 s each on 16 vCPUs (AMD EPYC, Intel Xeon).", "r²SCAN+rVV10 single point on a slab in our DFT code, with a search for lower electronic states, 2 runs (80 to 85 atoms): 174 to 185 s each on 16 vCPUs (AMD EPYC).", "optB88-vdW single point on a slab in our DFT code, with a search for lower electronic states, 2 runs (80 to 85 atoms): 68 to 89 s each on 16 vCPUs (AMD EPYC).", "RPBE single point on a slab in our DFT code, with a search for lower electronic states, 2 runs (80 to 85 atoms): 60 to 176 s each on 16 vCPUs (AMD EPYC, Intel Xeon).", "rev-vdW-DF2 force constants of an adsorbate by finite differences in our DFT code (85 atoms): 1,173 s on 16 vCPUs (Intel Xeon)."]}